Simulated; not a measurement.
{"property": "migration barrier of a dopant or an impurity", "host": "ZnO", "host_structure": "wurtzite", "guest": "Au", "defect": "interstitial Au", "charge": 1, "unpaired_electrons": 0, "choice_of_charge": "A rough first look in r²SCAN tried the charges +3, +1 and −1, and set aside +3, for which it had no lowest form that held its carriers. This one was taken as the lowest of the rest over part of the gap. It needn't be the stable one at a given Fermi level.", "definition": "The highest point of the lowest path that was found on which the guest can travel without end in at least one direction, counted from the defect's lowest form (a form is a relaxed local minimum), at a fixed charge and spin. As for diffusion in equilibrium, the path needn't pass through that form, though a guest that starts there has to get out of it first. The guest may take a host atom's site while that atom stays beside it (within 3.3 Å for the lowest form, unless the path has a lower one, and about 4.7 Å on the way, or 0.3 Å more in the larger cell). It leaves out the energy to form the defect, and any trapping at others.", "method": "Plane-wave PAW DFT in our DFT code, on the host's r²SCAN lattice, with the supercell fixed and all atoms free. Forms were relaxed from many starts and joined by climbing-image elastic bands, in r²SCAN at 420 eV, in 96 sites with one mean-value k-point. The search then went on from its low forms and hops in 300 sites with one mean-value k-point. In all it took 82 relaxations and 52 bands in r²SCAN. r²SCAN's barrier is from single points on the deciding structures, at 520 eV with 2×2×2 k-points. HSE06's adds to each of those the change from r²SCAN to HSE06 in the 96-site cell, where both relaxed the forms and the bands. HSE06 had no search of its own. The barrier has no spin polarisation. Single points at 420 eV, with the searches' k-points, then tested the lowest form and the highest saddle against r²SCAN's triplet and, if that lay under 2.5 eV above, against a start with opposite spins. Warnings about magnetism can come from those. A charged cell has a uniform background, and no correction, which would nearly cancel in a barrier. There is no zero-point, thermal, spin–orbit or added dispersion term.", "known_errors": "Against measured barriers of interstitials, r²SCAN missed 13 in covalent semiconductors, mostly silicon, by 0.11 eV on average (at worst 0.75 too low); 5 of H, Li and He in TiO₂, SnO₂ and In₂O₃ by 0.42 eV on average (at worst 1.15 too low); and 10 loosely measured ones, most in nitrides, by 0.43 eV on average (at worst 1.15 too low). HSE06 did about as well. None was of a halogen or in HfO₂, ZrO₂ or Al₂O₃, and a measured barrier can include trapping or be along a harder direction. The search can miss a lower form or path. A second one, with other random starts and twice the effort, moved 3 of 97 barriers by over 0.1 eV. VASP, on the same structures, came within 0.02 eV of 18 r²SCAN barriers of closed-shell defects in hosts with a gap, on average, and 0.11 at worst.", "migration_barrier_eV": {"r2SCAN": 1.05, "HSE06": 1.12}, "r2SCAN_barrier_is_for_travel": "in all three dimensions", "directions": {"about": "These are r²SCAN's as relaxed, and those by extent count from form A. Directions and planes are in the conventional cell, and stand for their equivalents, which together may span more dimensions than one path does. All but the lowest had a lighter search, and so are upper bounds.", "r2SCAN_barriers_by_extent_of_travel_eV": {"in all three dimensions": 1.06}}, "path": {"about": "Structures and energies here are r²SCAN's as relaxed, before the final single points, and energies count from form A. A letter stands for all of a form's copies by symmetry, and a hop may be taken either way. Up to five of the lowest forms are listed, with those on the path. Other atoms than those named may lie well off their sites.", "forms": {"A": {"r2SCAN_energy_eV": 0.0, "is": "Au between the sites, with a displaced Zn atom 2.4 Å from it. Nearest to the guest are 2 O at 1.99 to 2.01 Å and 1 Zn at 2.42 Å."}, "B": {"r2SCAN_energy_eV": 0.13, "is": "Au between the sites. Nearest to the guest are 2 O at 2.00 Å and 1 Zn at 2.40 Å."}, "C": {"r2SCAN_energy_eV": 0.23, "is": "Au between the sites, with a displaced Zn atom 2.4 Å from it. Nearest to the guest are 2 O at 1.99 to 2.00 Å and 1 Zn at 2.44 Å."}}, "hops": [{"hop": 1, "between": ["B", "A"], "largest_moves": "Au by 1.6 Å and Zn by 1.1 Å", "r2SCAN_energies_along_it_eV": [0.14, 0.25, 0.47, 1.06, 0.53, 0.12, 0.0], "is_the_highest": true}, {"hop": 2, "between": ["A", "A"], "largest_moves": "Au by 1.5 Å and Zn by 1.3 Å", "r2SCAN_energies_along_it_eV": [0.0, 0.14, 0.67, 0.32, 0.06, 0.0]}], "a_sequence_of_hops_that_repeats": [1, 1, 2], "at_the_highest_saddle": "Nearest to the guest are 1 O at 1.95 Å, 1 O at 2.42 Å and 1 Zn at 2.44 Å."}, "r2SCAN_as_relaxed_by_sites_in_the_supercell_eV": {"96": 1.1, "300": 1.06, "96, for the larger cell's form and saddle": 1.09}, "structures": {"about": "The cells are the host's r²SCAN ones. The atoms are those within 4.5 Å of the guest, in Å from it, as r²SCAN relaxed them. The saddle needn't lie beside the lowest form.", "space_group": "P6_3mc (186)", "conventional_cell_ang": [[3.235, 0.0, 0.0], [-1.618, 2.802, 0.0], [0.0, 0.0, 5.211]], "supercell_ang": [[0.0, 0.0, -15.634], [8.088, -14.008, 0.0], [-8.088, -14.008, 0.0]], "lowest_form": ["Au 0.00 0.00 0.00", "O 0.76 -0.44 1.78", "O -1.13 0.65 -1.53", "Zn 1.40 -0.81 -1.80", "Zn -1.13 0.66 2.16", "Zn -2.63 -0.44 -0.71", "Zn -0.94 2.50 -0.71", "O -2.58 -0.39 1.30", "O -0.95 2.43 1.30", "O 2.63 0.58 -1.60", "O 0.81 -2.57 -1.60", "Zn 0.74 -2.39 1.97", "Zn 2.44 0.55 1.97", "Zn 2.34 2.35 -0.75", "Zn -0.87 -3.20 -0.75", "O -0.88 -3.20 1.22", "O 2.33 2.36 1.22", "Zn -0.88 0.51 -3.48", "O -2.50 -2.28 -1.37", "O 0.72 3.30 -1.37", "Zn -2.50 -2.28 1.89", "Zn 0.72 3.31 1.89", "O 0.83 -0.48 -3.85", "Zn 4.10 -0.42 -0.72", "Zn 2.41 -3.34 -0.72", "O 2.35 -3.23 1.23", "O 3.97 -0.42 1.23", "O -0.94 0.54 4.05", "O -4.18 0.53 -1.37", "O -2.55 3.36 -1.37", "Zn 2.57 0.65 -3.63", "Zn 0.72 -2.55 -3.63"], "highest_saddle": ["Au 0.00 0.00 0.00", "O -1.70 0.42 0.87", "O 2.36 -0.08 0.56", "Zn 1.21 -1.39 1.59", "O 0.74 -0.99 -2.12", "Zn -1.06 -0.01 -2.23", "Zn -1.08 2.18 1.38", "Zn 2.39 -0.01 -1.49", "O 0.64 2.83 0.62", "O -0.99 1.92 -2.15", "O 0.73 -2.95 0.60", "Zn 2.24 1.84 1.23", "Zn 0.63 2.77 -1.37", "Zn 0.67 -2.84 -1.39", "Zn -2.82 -1.04 1.31", "O 2.26 1.85 -2.02", "O 0.69 -0.99 3.35", "O -2.68 -1.01 -2.14", "O -2.59 -2.83 0.59", "Zn -1.00 0.00 3.76", "O -0.96 1.92 3.32", "O -2.68 2.96 0.57", "Zn -2.59 2.79 -1.38", "Zn -2.58 -2.83 -1.39", "Zn -0.97 -3.77 1.24", "O -2.62 -1.00 3.27", "Zn 4.02 -1.00 1.23", "Zn 0.74 -1.00 -4.15", "O 2.26 1.84 3.20", "O -0.95 -3.74 -2.01", "O -4.37 -0.04 0.58", "Zn -4.22 -0.03 -1.37"]}, "warnings_in_any_run_including_those_set_aside": {"cutoff_below_recommended": "The cutoff of 420 eV is below the recommended 500 eV.", "lost_moment": "An atom or the cell lost its initial magnetic moment.", "neb_electronic_states": "The barrier may be based on energies from two different electronic states.", "neb_end_point": "The first end point is at least 0.077 eV higher than another geometry on the same side of the energy maximum, so the barrier from this end point is underestimated.", "no_starting_moments": "The calculation may have missed a lower-energy magnetic state."}, "run_times": ["a first look at one charge, with several r²SCAN relaxations side by side, in our DFT code (97 atoms): 731 s on 16 vCPUs (Intel Xeon).", "a stretch of the search, which is many r²SCAN relaxations and elastic bands, in our DFT code, 3 runs (97 to 301 atoms): 3,859 to 6,301 s each on 16 vCPUs (AMD EPYC).", "r²SCAN single point, in our DFT code, 2 runs (97 atoms): 21 to 23 s each on 16 vCPUs (AMD EPYC).", "r²SCAN single point, at the higher cutoff and on the finer mesh, in our DFT code, 6 runs (301 atoms): 399 to 661 s each on 16 vCPUs (AMD EPYC).", "relaxations in r²SCAN and then in HSE06, in our DFT code, 2 runs (97 atoms): 101 to 110 s each on 16 vCPUs (AMD EPYC).", "elastic bands in r²SCAN and then in HSE06, with their ends' relaxations, in our DFT code, 4 runs (97 atoms): 457 to 539 s each on 16 vCPUs (AMD EPYC).", "HSE06 single point, in our DFT code (97 atoms): 94 s on 16 vCPUs (AMD EPYC).", "r²SCAN single points that test a closed shell against spin-polarised states, in our DFT code (301 atoms): 1,072 s on 16 vCPUs (AMD EPYC).", "r²SCAN and HSE06 single points that test a closed shell against spin-polarised states, in our DFT code, 2 runs (97 atoms): 436 to 502 s each on 16 vCPUs (AMD EPYC)."]}